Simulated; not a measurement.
{"formula": "C8H7BrO3", "space_group": "C2/c", "property": "spin–orbit splittings at the band edges", "method": {"name": "r²SCAN with spin–orbit coupling", "program": "dft", "known_error": "In our tests on 11 semiconductors with no atom heavier than tellurium, r²SCAN's split-off energies were typically 5% under the measured ones (in Carrier and Wei, arXiv:cond-mat/0403409), while its gaps are usually too narrow, and its spin splittings have had only one test against measurement (Sakano et al., arXiv:1205.3005)."}, "notes": ["The bands, and so the gap, were made self-consistent with spin–orbit coupling, with no atom moved.", "The crystal has an inversion, which with time reversal keeps every level twofold, so no band's spins are split.", "Coordinates of k are in the reciprocal axes of the conventional cell.", "The remaining notes are on the crystal's structure and ground state.", "In a crystal of molecules, the gap in r²SCAN+rVV10 was typically 35 to 45% narrower than by G₀W₀ in our tests."], "values": {"r²SCAN_gap_without_the_coupling_eV": 2.92, "r²SCAN_gap_with_the_coupling_eV": 2.91, "valence_top_at": "Γ", "conduction_bottom_at": "zone-boundary point k = (1, 0, 0)", "valence_spin_splitting_meV": 0, "valence_spin_splitting_coefficient_α_eV_Å": 0, "conduction_spin_splitting_meV": 0, "conduction_spin_splitting_coefficient_α_eV_Å": 0}, "structure": {"cell": {"a": 28.527, "b": 3.834, "c": 16.662, "beta": 119.65}, "sites": [["C", "8f", 0.0157, 0.1745, 0.3909], ["C", "8f", 0.0718, 0.4017, 0.1667], ["C", "8f", 0.1168, 0.3129, 0.822], ["C", "8f", 0.1174, 0.4154, 0.7417], ["C", "8f", 0.1608, 0.1438, 0.8913], ["C", "8f", 0.1633, 0.344, 0.733], ["C", "8f", 0.2064, 0.0764, 0.8833], ["C", "8f", 0.2076, 0.1755, 0.8047], ["H", "8f", 0.0042, 0.0543, 0.9159], ["H", "8f", 0.037, 0.3558, 0.4482], ["H", "8f", 0.0405, 0.104, 0.3608], ["H", "8f", 0.0817, 0.3699, 0.8285], ["H", "8f", 0.132, 0.4442, 0.1158], ["H", "8f", 0.2411, 0.0549, 0.4383], ["H", "8f", 0.243, 0.1252, 0.7984], ["O", "8f", 0.0312, 0.3418, 0.1827], ["O", "8f", 0.0705, 0.3102, 0.0948], ["O", "8f", 0.1662, 0.4364, 0.6582], ["Br", "8f", 0.1599, 0.0103, 0.4987]], "relaxed_in": "r²SCAN+rVV10", "starting_structure": "a measured one from the Crystallography Open Database"}, "ground_state": {"method": "r²SCAN+rVV10", "program": "dft", "energy_above_hull_meV_per_atom": 242, "magnetic_order": "none"}, "notes_on_the_results": {"notes": ["Without the coupling, neither edge is a threefold level that lies clear of the other bands, so no split-off energy is given.", "The remaining notes are on the crystal's structure and ground state.", "Its volume ends 7% smaller than in the measured structure from which it began. The calculation leaves out thermal and zero-point expansion."]}, "run_times": {"this_property": ["r²SCAN single point, 2 runs (76 atoms): 15 s (60 k-points) and 23 s (20 k-points) on 16 vCPUs.", "r²SCAN single point with band energies, 2 runs (76 atoms, 20 k-points): 13 s (bands at 22 k-points) and 65 s (bands at 50 k-points) on 16 vCPUs.", "r²SCAN+SOC single point with band energies (76 atoms, 20 k-points, with a search for the band edges over many further k-points): 93 s on 16 vCPUs (Intel Xeon).", "Together these used 56 vCPU-minutes."]}}